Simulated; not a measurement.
{"subject": "A step of wet etching: the Si–N bond of Si(CH₃)(NH₂)₂–NHSiH₃, attacked in water by OH⁻ with N(CH₃)₄⁺, with 3 further water molecules", "context": "The cluster is a free molecule that stands for one site of SiCN, with no lattice to hold it. The etchant is met in concentrated TMAH. Clusters and etchants are crossed systematically, so this needn't be a workable etch, and one step's rate isn't a film's etch rate.", "cluster_smiles": "C[Si:1](N)(N)[NH:2][SiH3]", "etchant_smiles": "[OH-:3].C[N+](C)(C)C", "numbered_atoms": "1 is the centre, 2 leaves it, and 3 or an atom like it attacks. Protons on N, O, S and halogens are free to move, so the names are of the starting forms.", "total_charge": 0, "method": {"search": "A learned potential (OrbMol-v2), with a correction for the solvent that we fitted to DFT, searched at random for the complexes, intermediates and saddles, with protons passing directly or by way of the other molecules. It kept only paths on which the named etchant breaks the named bond, though a water may bind the centre too, and which leave the cluster's other bonds whole. So an attack by another of the molecules, on another bond or on a capping group may be faster. Most of that search ran on a quicker network that we taught to copy the potential, which then refined the lowest. All structures are closed shells, so no path by way of radicals, or of the solid's own electrons and holes, was searched.", "structures_and_vibrations": "B3LYP-D4 in PySCF, in a C-PCM continuum of water with SMD's radii (but at least 2 Å for metals), then converged the lowest candidates, followed each saddle downhill to both its ends by relaxations in short steps, and gave the vibrations, by differences of its forces. Its basis is def2-SVP on H to F, and def2-TZVP on heavier atoms without the main groups' f functions, with diffuse functions on N, chalcogens and halogens. Every structure, vibration and energy here is from DFT or beyond. ", "energies": "Final energies are single points by PySCF, in the def2-TZVPD basis with density fitting, in SMD's continuum of water at 25 °C, with SMD18's radii for Br and I and at least 2 Å for each metal. Elements past Kr have def2's scalar-relativistic core potentials, and there is no other relativity, no spin–orbit coupling and no counterpoise correction. The second continuum is C-PCM, with 1.2 times the van der Waals radii (1.32 Å for H, and at least 2.4 Å for metals) and no surface tensions. The values in a vacuum are on the same structures. There most ions with two or more negative charges don't bind their last electrons, which only the basis holds in. CCSD(T) is a composite estimate of its basis limit in a vacuum, with ωB97M-V's solvation energy added: Hartree–Fock in quadruple zeta, MP2's correlation extrapolated from triple and quadruple zeta (both by PySCF), and Psi4's DLPNO-CCSD(T) less its local MP2 in triple zeta, with its normal cut-offs, but for a tight one on pairs and looser ones on triples. The bases are jun-cc-pV(n+d)Z for H, B to F and Al to Cl, cc-pwCVnZ for the d block, and aug-cc-pwCVnZ less its highest diffuse shell for the heavier p block, with core potentials from Cu on. The d block's outer cores and the heavier p block's d shells are correlated, and other cores are frozen. On 14 small reactions of ours, the local approximation was 0.014 eV (0.6% of their mean size) from canonical CCSD(T) on average, and at most 0.04 eV (3%), and bound every complex a little too weakly. ωB97M-V was repeated in def2-QZVPPD, as a check of the basis. Psi4 repeated ωB97M-V as a second code, with PCMSolver's IEF-PCM on the same spheres, in the median of five tilings. It began from PySCF's orbitals in a small basis, and took from PySCF SMD's surface tensions and any core potentials' integrals.", "charges_and_bond_orders": "Charges, Wiberg's bond orders (both in intrinsic atomic orbitals) and frontier levels are ωB97M-V's in SMD. Atoms are numbered by their lines in that point's own structure, and angles are in degrees.", "free_energies": "A free energy adds to each method's energy the zero-point and thermal terms of a rigid rotor and harmonic oscillator, with Grimme's free-rotor entropy for soft modes, at 1 mol/L. Each state is the lowest arrangement that was found for it, with no symmetry number or entropy of conformers, so values are for one bond. Changes of conformer and of hydrogen bonds, the moves of protons away from an intermediate's centre or within the reactants' and products' complexes, and a metal's uptake of water are all taken to be fast.", "barriers_and_rates": "The barrier is the largest rise in free energy along the path, from the separate reactants, their complex, or any intermediate that is reached before that rise's top. B3LYP-D4, with estimated thermal terms, judges which minima off the path are so reached. But where such a minimum seemed deep enough to raise the barrier, and its way in lay within about 30 kJ/mol of that top, ωB97M-V at 25 °C settles it for all methods. Every method's barrier is along the path that is lowest by ωB97M-V, which needn't be its own lowest. Rates are Eyring's, with no tunnelling or recrossing. The continuum is that of pure water at 25 °C at every temperature, which is a rough stand-in for a hot or concentrated bath, and its own entropy is counted in the energy. Bringing molecules together costs a gas's entropy here, so a barrier from the separate reactants probably grows too fast with temperature, by roughly 15 kJ/mol in 100 K, and these rates give no reliable activation energy."}, "known_errors": "These calculations missed their check against measurements, in every method. On 31 measured rates of molecules in water, ωB97M-V's barriers are 13 kJ/mol (17%) off on average, which is over a hundredfold in rate. It orders 49 of 53 clearly different pairs of molecules' rates rightly, but its differences are about as far off as the measured ones are large. Against 19 etch rates of Si, Ge and their compounds, each taken as one site's barrier, it's 27 kJ/mol (30%) off, and orders only 16 of 21 clear pairs rightly, so it doesn't predict selectivities. Its 22 activation energies are 30 kJ/mol (51%) too low on average. No molecule tested an oxidation, fluoride's attack on Si, or any bond of Si or Ge but Si–O, and nothing tested HfO₂, ZrO₂, a low-k film or any III–V compound but AlN. For Si–N bonds, ωB97M-V's barriers are 38 kJ/mol (40%) too low on average against six etch rates of silicon nitride, and they wrongly make it faster than silica in dilute HF. Water's own path also runs in such a bath, so a barrier above water's doesn't mean that this etchant slows the step. In our own tests, three new searches in place of the one, with an earlier and less thorough way of following them up, moved 102 barriers by 4 kJ/mol (6%) on average, 13 of them by over 10, and by at most 26. Converging and vibrating the structures again in a triple-zeta basis on every atom moved 21 smaller cases' barriers by 1.2 kJ/mol (1.4%) on average, and by at most 4. The forces leave out the grid's response. Adding it, on a finer grid, moved 34 structures' free energies by 0.3 kJ/mol on average (0.4% of a typical barrier), and by at most 3.", "separate_reactants": {"about": "The zero of every level is the cluster alone at 1 mol/L, and the etchant together with its waters at 1 mol/L, each in the continuum. That leaves out the coming together of C₄H₁₂N⁺ and OH⁻ from a dilute bath, whose free energy is +6 kJ/mol by ωB97M-V at 1 mol/L, from three waters round each.", "cluster": {"centre": "Si2", "centre's_charge": 1.68, "centre's_neighbours": [{"atoms": "Si2–N5", "group": "NH(Si), which leaves", "length_ang": 1.739, "bond_order": 0.75, "charge": -1.2, "hydrogen_bonds_accepted": 0}, {"atoms": "Si2–C1", "group": "CH₃", "length_ang": 1.864, "bond_order": 0.79, "charge": -0.93, "angle_from_the_leaving_atom": 107}, {"atoms": "Si2–N3", "group": "NH₂", "length_ang": 1.724, "bond_order": 0.81, "charge": -1.04, "hydrogen_bonds_accepted": 0, "angle_from_the_leaving_atom": 103}, {"atoms": "Si2–N4", "group": "NH₂", "length_ang": 1.727, "bond_order": 0.82, "charge": -1.05, "hydrogen_bonds_accepted": 0, "angle_from_the_leaving_atom": 118}], "highest_filled_eV": -9.227, "lowest_empty_eV": 0.889}, "etchant_with_its_waters": {"molecules": "C₄H₁₂N⁺ + OH⁻ + 3 H₂O", "highest_filled_eV": -9.823}}, "mechanism": "associative: the centre takes a new group, and the bond breaks afterwards", "lowest_path_found": [{"point": "the reactants' complex", "molecules": "Si₂CH₁₁N₃ + C₄H₁₂N⁺ + OH⁻ + 3 H₂O", "free_energy_at_25_C_kJ_per_mol": {"ωB97M-V": 25.6, "PBE0-D3(BJ)": 19.1, "r²SCAN-D4": 21.4, "LC-ωPBE-D3(BJ)": 24.0, "ωB97M-V in C-PCM": 29.2}, "energy_without_thermal_terms_by_ωB97M-V_kJ_per_mol": -43.4, "centre": "Si2", "centre's_charge": 1.67, "centre's_neighbours": [{"atoms": "Si2–N5", "group": "NH(Si), which leaves", "length_ang": 1.721, "bond_order": 0.79, "charge": -1.2, "hydrogen_bonds_accepted": 0}, {"atoms": "Si2–C1", "group": "CH₃", "length_ang": 1.862, "bond_order": 0.81, "charge": -0.92, "angle_from_the_leaving_atom": 108}, {"atoms": "Si2–N3", "group": "NH₂", "length_ang": 1.744, "bond_order": 0.77, "charge": -1.02, "hydrogen_bonds_accepted": 1, "angle_from_the_leaving_atom": 113}, {"atoms": "Si2–N4", "group": "NH₂", "length_ang": 1.74, "bond_order": 0.78, "charge": -1.01, "hydrogen_bonds_accepted": 1, "angle_from_the_leaving_atom": 106}]}, {"point": "saddle 1", "what": "Between the two ends of its descents, Si2–O7 forms.", "unstable_mode_per_cm": "124i", "that_mode_mostly_changes": ["Si2–O7"], "free_energy_at_25_C_kJ_per_mol": {"ωB97M-V": 71.3, "PBE0-D3(BJ)": 71.5, "r²SCAN-D4": 69.8, "LC-ωPBE-D3(BJ)": 74.1, "ωB97M-V in C-PCM": 79.4}, "energy_without_thermal_terms_by_ωB97M-V_kJ_per_mol": -2.9, "centre": "Si2", "centre's_charge": 1.64, "centre's_neighbours": [{"atoms": "Si2–N5", "group": "NH(Si), which leaves", "length_ang": 1.74, "bond_order": 0.76, "charge": -1.18, "hydrogen_bonds_accepted": 0}, {"atoms": "Si2–C1", "group": "CH₃", "length_ang": 1.871, "bond_order": 0.81, "charge": -0.89, "angle_from_the_leaving_atom": 116}, {"atoms": "Si2–N3", "group": "NH₂", "length_ang": 1.754, "bond_order": 0.75, "charge": -0.97, "hydrogen_bonds_accepted": 1, "angle_from_the_leaving_atom": 118}, {"atoms": "Si2–N4", "group": "NH₂", "length_ang": 1.783, "bond_order": 0.71, "charge": -1.0, "hydrogen_bonds_accepted": 1, "angle_from_the_leaving_atom": 103}, {"atoms": "Si2–O7", "group": "OH", "length_ang": 2.544, "bond_order": 0.16, "charge": -1.02, "hydrogen_bonds_accepted": 1, "angle_from_the_leaving_atom": 79}]}, {"point": "intermediate 1", "what": "an adduct", "molecules": "Si₂CH₁₂N₃O⁻ + C₄H₁₂N⁺ + 3 H₂O", "free_energy_at_25_C_kJ_per_mol": {"ωB97M-V": 44.4, "PBE0-D3(BJ)": 47.2, "r²SCAN-D4": 42.4, "LC-ωPBE-D3(BJ)": 50.7, "ωB97M-V in C-PCM": 40.3}, "energy_without_thermal_terms_by_ωB97M-V_kJ_per_mol": -38.2, "centre": "Si2", "centre's_charge": 1.64, "centre's_neighbours": [{"atoms": "Si2–N5", "group": "NH(Si), which leaves", "length_ang": 1.768, "bond_order": 0.73, "charge": -1.16, "hydrogen_bonds_accepted": 0}, {"atoms": "Si2–C1", "group": "CH₃", "length_ang": 1.902, "bond_order": 0.75, "charge": -0.91, "angle_from_the_leaving_atom": 119}, {"atoms": "Si2–N3", "group": "NH₂", "length_ang": 1.881, "bond_order": 0.58, "charge": -0.99, "hydrogen_bonds_accepted": 1, "angle_from_the_leaving_atom": 90}, {"atoms": "Si2–N4", "group": "NH₂", "length_ang": 1.791, "bond_order": 0.7, "charge": -0.97, "hydrogen_bonds_accepted": 1, "angle_from_the_leaving_atom": 125}, {"atoms": "Si2–O7", "group": "OH", "length_ang": 1.873, "bond_order": 0.45, "charge": -0.89, "hydrogen_bonds_accepted": 1, "angle_from_the_leaving_atom": 84}]}, {"point": "saddle 2", "what": "Between the two ends of its descents, Si2–N5 breaks and H41 moves from O13 to N5.", "unstable_mode_per_cm": "1090i", "that_mode_mostly_changes": ["O13–H41", "N5–H41"], "free_energy_at_25_C_kJ_per_mol": {"ωB97M-V": 69.5, "PBE0-D3(BJ)": 63.3, "r²SCAN-D4": 58.5, "LC-ωPBE-D3(BJ)": 69.9, "ωB97M-V in C-PCM": 79.5}, "energy_without_thermal_terms_by_ωB97M-V_kJ_per_mol": -3.9, "centre": "Si2", "centre's_charge": 1.65, "centre's_neighbours": [{"atoms": "Si2–N5", "group": "NH₂(Si), which leaves", "length_ang": 2.076, "bond_order": 0.4, "charge": -1.05, "hydrogen_bonds_accepted": 0}, {"atoms": "Si2–C1", "group": "CH₃", "length_ang": 1.89, "bond_order": 0.76, "charge": -0.9, "angle_from_the_leaving_atom": 90}, {"atoms": "Si2–N3", "group": "NH₂", "length_ang": 1.771, "bond_order": 0.74, "charge": -0.99, "hydrogen_bonds_accepted": 1, "angle_from_the_leaving_atom": 86}, {"atoms": "Si2–N4", "group": "NH₂", "length_ang": 1.769, "bond_order": 0.74, "charge": -0.99, "hydrogen_bonds_accepted": 1, "angle_from_the_leaving_atom": 87}, {"atoms": "Si2–O7", "group": "OH", "length_ang": 1.785, "bond_order": 0.56, "charge": -0.97, "hydrogen_bonds_accepted": 0, "angle_from_the_leaving_atom": 176}], "other_changing_bonds": [{"atoms": "N5–H41", "length_ang": 1.274, "bond_order": 0.46}, {"atoms": "O13–H41", "length_ang": 1.256, "bond_order": 0.4}]}, {"point": "the products' complex", "molecules": "SiCH₇N₂O⁻ + C₄H₁₂N⁺ + SiH₅N + 3 H₂O", "free_energy_at_25_C_kJ_per_mol": {"ωB97M-V": -17.0, "PBE0-D3(BJ)": -21.8, "r²SCAN-D4": -23.5, "LC-ωPBE-D3(BJ)": -14.0, "ωB97M-V in C-PCM": -21.1}, "energy_without_thermal_terms_by_ωB97M-V_kJ_per_mol": -88.1, "centre": "Si2", "centre's_charge": 1.69, "centre's_neighbours": [{"atoms": "Si2–N5", "group": "NH₂(Si), which leaves", "length_ang": 3.8, "bond_order": 0, "charge": -1.03, "hydrogen_bonds_accepted": 1}, {"atoms": "Si2–C1", "group": "CH₃", "length_ang": 1.873, "bond_order": 0.76, "charge": -0.93}, {"atoms": "Si2–N3", "group": "NH₂", "length_ang": 1.758, "bond_order": 0.72, "charge": -1.02, "hydrogen_bonds_accepted": 1}, {"atoms": "Si2–N4", "group": "NH₂", "length_ang": 1.769, "bond_order": 0.7, "charge": -1.01, "hydrogen_bonds_accepted": 1}, {"atoms": "Si2–O7", "group": "O", "length_ang": 1.596, "bond_order": 0.97, "charge": -1.08, "hydrogen_bonds_accepted": 2}]}], "barrier": {"at_25_C_kJ_per_mol": {"ωB97M-V": 71.3, "PBE0-D3(BJ)": 71.5, "r²SCAN-D4": 69.8, "LC-ωPBE-D3(BJ)": 74.1, "ωB97M-V in C-PCM": 79.5}, "range_over_the_methods_kJ_per_mol": 9.7, "that_range_as_percent_of_ωB97M-V's_barrier": 14, "by_ωB97M-V_it_runs": "from the separate reactants to saddle 1", "its_parts_by_ωB97M-V_kJ_per_mol": {"energy_in_a_vacuum": -10.4, "the_continuum": 7.5, "zero_point_energy": 15.2, "thermal_enthalpy": -3.8, "minus_T_times_entropy": 62.7}, "the_same_rise_by_the_structures'_B3LYP-D4_kJ_per_mol": 77.3, "the_same_rise_in_repeats_kJ_per_mol": {"ωB97M-V/def2-QZVPPD": 72.9, "ωB97M-V by Psi4": 70.5}}, "rates": [{"celsius": 25, "barrier_by_ωB97M-V_kJ_per_mol": 71.3, "log10_of_the_rate_per_second_with_1_mol_per_L_of_etchant_with_its_parts_together": {"ωB97M-V": 0.3, "PBE0-D3(BJ)": 0.3, "r²SCAN-D4": 0.6, "LC-ωPBE-D3(BJ)": -0.2, "ωB97M-V in C-PCM": -1.1}}, {"celsius": 80, "barrier_by_ωB97M-V_kJ_per_mol": 82.9, "log10_of_the_rate_per_second_with_1_mol_per_L_of_etchant_with_its_parts_together": {"ωB97M-V": 0.6, "PBE0-D3(BJ)": 0.6, "r²SCAN-D4": 0.8, "LC-ωPBE-D3(BJ)": 0.2, "ωB97M-V in C-PCM": -0.7}}], "another_path": {"mechanism": "associative: the centre takes a new group, and the bond breaks afterwards", "points": ["the reactants' complex", "saddle 1", "intermediate 1", {"point": "saddle 3", "what": "Between the two ends of its descents, H41 moves from O13 to N4.", "unstable_mode_per_cm": "1080i", "that_mode_mostly_changes": ["N4–H41", "O13–H41"], "free_energy_at_25_C_kJ_per_mol": {"ωB97M-V": 53.7, "PBE0-D3(BJ)": 49.8, "r²SCAN-D4": 44.1, "LC-ωPBE-D3(BJ)": 52.9, "ωB97M-V in C-PCM": 55.1}, "energy_without_thermal_terms_by_ωB97M-V_kJ_per_mol": -22.6, "centre": "Si2", "centre's_charge": 1.63, "centre's_neighbours": [{"atoms": "Si2–N5", "group": "NH(Si), which leaves", "length_ang": 1.766, "bond_order": 0.73, "charge": -1.17, "hydrogen_bonds_accepted": 0}, {"atoms": "Si2–C1", "group": "CH₃", "length_ang": 1.901, "bond_order": 0.76, "charge": -0.9, "angle_from_the_leaving_atom": 116}, {"atoms": "Si2–N3", "group": "NH₂", "length_ang": 1.776, "bond_order": 0.73, "charge": -0.98, "hydrogen_bonds_accepted": 1, "angle_from_the_leaving_atom": 121}, {"atoms": "Si2–N4", "group": "NH₂", "length_ang": 1.945, "bond_order": 0.5, "charge": -0.88, "hydrogen_bonds_accepted": 1, "angle_from_the_leaving_atom": 94}, {"atoms": "Si2–O7", "group": "OH", "length_ang": 1.837, "bond_order": 0.49, "charge": -0.92, "hydrogen_bonds_accepted": 1, "angle_from_the_leaving_atom": 92}], "other_changing_bonds": [{"atoms": "N4–H41", "length_ang": 1.309, "bond_order": 0.44}, {"atoms": "O13–H41", "length_ang": 1.22, "bond_order": 0.44}]}, {"point": "intermediate 2", "what": "an adduct", "molecules": "Si₂CH₁₃N₃O + C₄H₁₂N⁺ + OH⁻ + 2 H₂O", "free_energy_at_25_C_kJ_per_mol": {"ωB97M-V": 23.5, "PBE0-D3(BJ)": 23.9, "r²SCAN-D4": 22.6, "LC-ωPBE-D3(BJ)": 23.3, "ωB97M-V in C-PCM": 35.7}, "energy_without_thermal_terms_by_ωB97M-V_kJ_per_mol": -55.6, "centre": "Si2", "centre's_charge": 1.66, "centre's_neighbours": [{"atoms": "Si2–N5", "group": "NH(Si), which leaves", "length_ang": 1.756, "bond_order": 0.73, "charge": -1.17, "hydrogen_bonds_accepted": 0}, {"atoms": "Si2–C1", "group": "CH₃", "length_ang": 1.888, "bond_order": 0.78, "charge": -0.91, "angle_from_the_leaving_atom": 118}, {"atoms": "Si2–N3", "group": "NH₂", "length_ang": 1.757, "bond_order": 0.75, "charge": -0.99, "hydrogen_bonds_accepted": 1, "angle_from_the_leaving_atom": 122}, {"atoms": "Si2–N4", "group": "NH₃", "length_ang": 2.108, "bond_order": 0.36, "charge": -0.77, "hydrogen_bonds_accepted": 0, "angle_from_the_leaving_atom": 87}, {"atoms": "Si2–O7", "group": "OH", "length_ang": 1.768, "bond_order": 0.56, "charge": -0.94, "hydrogen_bonds_accepted": 0, "angle_from_the_leaving_atom": 93}]}, {"point": "saddle 4", "what": "Between the two ends of its descents, Si2–N5 breaks, H19 moves from O7 to O15, H20 moves from N3 to O13 and H44 moves from O15 to N5.", "unstable_mode_per_cm": "903i", "that_mode_mostly_changes": ["O15–H44", "N5–H44"], "free_energy_at_25_C_kJ_per_mol": {"ωB97M-V": 88.7, "PBE0-D3(BJ)": 84.9, "r²SCAN-D4": 77.9, "LC-ωPBE-D3(BJ)": 85.8, "ωB97M-V in C-PCM": 104.3}, "energy_without_thermal_terms_by_ωB97M-V_kJ_per_mol": 25.7, "centre": "Si2", "centre's_charge": 1.65, "centre's_neighbours": [{"atoms": "Si2–N5", "group": "NH₂(Si), which leaves", "length_ang": 1.995, "bond_order": 0.46, "charge": -1.03, "hydrogen_bonds_accepted": 0}, {"atoms": "Si2–C1", "group": "CH₃", "length_ang": 1.884, "bond_order": 0.77, "charge": -0.92, "angle_from_the_leaving_atom": 93}, {"atoms": "Si2–N3", "group": "NH₃", "length_ang": 1.977, "bond_order": 0.45, "charge": -0.79, "hydrogen_bonds_accepted": 0, "angle_from_the_leaving_atom": 174}, {"atoms": "Si2–N4", "group": "NH₂", "length_ang": 1.726, "bond_order": 0.83, "charge": -1.02, "hydrogen_bonds_accepted": 0, "angle_from_the_leaving_atom": 89}, {"atoms": "Si2–O7", "group": "OH", "length_ang": 1.688, "bond_order": 0.69, "charge": -0.9, "hydrogen_bonds_accepted": 1, "angle_from_the_leaving_atom": 90}], "other_changing_bonds": [{"atoms": "N3–H20", "length_ang": 1.074, "bond_order": 0.72}, {"atoms": "N5–H44", "length_ang": 1.224, "bond_order": 0.5}, {"atoms": "O15–H44", "length_ang": 1.3, "bond_order": 0.36}]}, "the products' complex"], "barrier_at_25_C_kJ_per_mol": {"ωB97M-V": 88.7, "PBE0-D3(BJ)": 84.9, "r²SCAN-D4": 77.9, "LC-ωPBE-D3(BJ)": 85.8, "ωB97M-V in C-PCM": 104.3}}, "net_reaction": {"about": "That bond's reaction with the neutral reagent, between separate molecules in the continuum with no explicit water, each at 1 mol/L but for water, which is pure. Against eight measured equilibria, ωB97M-V's net reactions are 28 kJ/mol (109%) too favourable for the four in which HF replaces a borate's OH, and 6 (47%) off on average for the rest.", "smiles": "C[Si](N)(N)N[SiH3] + O >> C[Si](N)(N)O + N[SiH3]", "free_energy_at_25_C_kJ_per_mol": {"ωB97M-V": -41.6, "PBE0-D3(BJ)": -37.9, "r²SCAN-D4": -43.2, "LC-ωPBE-D3(BJ)": -37.4, "CCSD(T)": -39.6, "ωB97M-V in C-PCM": -45.2}, "energy_without_thermal_terms_by_ωB97M-V_kJ_per_mol": -27.0}, "other_saddles_or_held_points": {"about": "These are the structures' own B3LYP-D4 energies, with no thermal terms, above the reactants' complex. None is on the paths above.", "list": [{"between": ["the products' complex", "an adduct"], "is_a_saddle": true, "energy_kJ_per_mol": 58.5, "changing_bonds_ang": ["Si–N 2.50"]}, {"between": ["an adduct", "a side reaction's product"], "is_a_saddle": true, "energy_kJ_per_mol": 62.6, "changing_bonds_ang": ["Si–N 2.06", "N–H 1.16", "O–H 1.41"]}, {"between": ["an adduct", "an adduct"], "is_a_saddle": true, "energy_kJ_per_mol": 67.8, "changing_bonds_ang": ["O–H 1.20", "O–H 1.22"]}, {"between": ["intermediate 2", "an adduct"], "is_a_saddle": true, "energy_kJ_per_mol": 70.5, "changing_bonds_ang": ["N–H 1.24", "O–H 1.28"]}]}, "starts_in_the_search": 8151, "series": ["Si–NHSiH₃, with NH₂ or CH₃ on the centre, in which what changes is the number of CH₃ groups on the centre", "Si(CH₃)(NH₂)₂–NHSiH₃ with each etchant"], "structures_ang": {"the separate cluster": ["C -0.803 -0.212 -2.099", "Si 0.226 -0.008 -0.558", "N 0.788 1.567 -0.137", "N 1.670 -0.920 -0.812", "N -0.777 -0.439 0.795", "Si -0.579 0.009 2.448", "H -1.707 0.415 -2.049", "H -0.234 0.074 -2.998", "H -1.126 -1.260 -2.221", "H 0.125 2.284 0.151", "H 1.556 1.983 -0.659", "H 1.611 -1.806 -1.311", "H 2.357 -0.991 -0.062", "H -1.529 -1.103 0.607", "H 0.823 -0.178 2.911", "H -0.931 1.430 2.718", "H -1.470 -0.845 3.276"], "the reactants' complex": ["C 3.586 -0.006 0.576", "Si 2.215 -0.046 -0.683", "N 2.868 -0.769 -2.129", "N 1.561 1.495 -1.159", "N 0.897 -0.936 -0.027", "Si 0.874 -2.030 1.298", "O -1.380 -1.325 -1.772", "C -0.652 1.632 2.032", "N -2.034 1.689 1.454", "C -2.665 0.331 1.537", "C -2.861 2.672 2.225", "C -1.957 2.115 0.019", "O -0.584 -3.750 -1.800", "O -0.436 0.728 -3.128", "O 2.168 -3.557 -2.211", "H 3.960 -1.020 0.799", "H 4.434 0.592 0.207", "H 3.237 0.443 1.520", "H 2.448 -0.497 -3.019", "H 3.883 -0.753 -2.231", "H 2.196 2.133 -1.640", "H 1.038 2.016 -0.456", "H 0.051 -1.008 -0.630", "H 1.220 -1.354 2.579", "H 1.825 -3.169 1.162", "H -0.496 -2.589 1.421", "H -2.249 -1.186 -1.370", "H -0.064 0.913 1.450", "H -0.207 2.632 1.967", "H -0.725 1.313 3.078", "H -3.675 0.391 1.115", "H -2.706 0.030 2.591", "H -2.053 -0.372 0.961", "H -2.903 2.346 3.271", "H -3.867 2.696 1.791", "H -2.388 3.658 2.151", "H -2.975 2.161 -0.384", "H -1.482 3.101 -0.025", "H -1.362 1.379 -0.531", "H -0.952 -2.781 -1.760", "H -0.777 -4.134 -0.932", "H -0.844 -0.051 -2.631", "H 0.242 1.067 -2.498", "H 1.197 -3.605 -2.042", "H 2.395 -2.596 -2.147"], "saddle 1": ["C 2.983 -1.782 0.500", "Si 1.376 -1.201 -0.261", "N 1.325 0.479 -0.760", "N 1.464 -1.931 -1.886", "N -0.074 -1.893 0.407", "Si -1.148 -3.042 -0.280", "O 1.224 0.034 1.957", "C -1.676 2.132 1.137", "N -2.810 1.379 0.507", "C -3.943 2.319 0.229", "C -3.269 0.299 1.440", "C -2.347 0.760 -0.778", "O 3.689 -0.791 -3.188", "O 2.692 2.115 1.916", "O 3.879 1.372 -1.281", "H 3.711 -0.957 0.557", "H 3.433 -2.584 -0.108", "H 2.835 -2.169 1.519", "H 0.863 0.637 -1.657", "H 0.935 1.119 -0.073", "H 0.680 -1.754 -2.516", "H 1.662 -2.932 -1.914", "H -0.314 -1.523 1.326", "H -0.485 -4.332 -0.617", "H -1.797 -2.571 -1.536", "H -2.223 -3.319 0.708", "H 1.622 -0.577 2.592", "H -1.336 2.900 0.432", "H -0.867 1.427 1.356", "H -2.040 2.596 2.062", "H -3.587 3.100 -0.452", "H -4.271 2.760 1.178", "H -4.761 1.752 -0.232", "H -2.425 -0.372 1.634", "H -4.090 -0.248 0.963", "H -3.609 0.766 2.372", "H -1.523 0.074 -0.554", "H -3.188 0.218 -1.224", "H -2.006 1.560 -1.446", "H 3.879 -0.018 -2.618", "H 2.899 -1.213 -2.745", "H 2.108 1.249 1.924", "H 3.126 2.115 1.051", "H 4.450 0.988 -0.599", "H 2.951 1.058 -1.044"], "intermediate 1": ["C 3.201 2.048 -2.363", "Si 1.566 1.474 -1.578", "N 1.601 2.678 -0.133", "N 0.075 2.269 -2.170", "N 1.603 0.119 -0.443", "Si 2.085 -1.477 -0.840", "O 1.295 0.131 -2.855", "C -1.790 -3.013 2.939", "N -1.468 -1.742 2.213", "C -2.558 -0.740 2.453", "C -1.360 -2.021 0.744", "C -0.166 -1.194 2.714", "O -2.071 1.155 -0.954", "O -1.218 -0.856 -2.859", "O -0.679 2.385 1.311", "H 4.040 1.786 -1.694", "H 3.213 3.147 -2.465", "H 3.422 1.615 -3.352", "H 2.414 2.528 0.469", "H 1.670 3.653 -0.434", "H -0.123 2.142 -3.162", "H -0.017 3.260 -1.946", "H 1.600 0.344 0.549", "H 3.326 -1.571 -1.659", "H 2.405 -2.157 0.456", "H 1.067 -2.344 -1.488", "H 1.640 0.363 -3.727", "H -1.873 -2.790 4.010", "H -2.739 -3.403 2.554", "H -0.980 -3.730 2.759", "H -2.616 -0.543 3.530", "H -2.312 0.178 1.909", "H -3.502 -1.160 2.089", "H -0.584 -2.780 0.592", "H -1.090 -1.092 0.230", "H -2.328 -2.389 0.386", "H -0.255 -1.016 3.792", "H 0.041 -0.256 2.187", "H 0.622 -1.928 2.509", "H -1.282 1.603 -1.420", "H -2.848 1.667 -1.222", "H -0.283 -0.508 -2.882", "H -1.662 -0.275 -2.211", "H 0.189 2.506 0.785", "H -1.269 1.934 0.677"], "saddle 2": ["C -0.455 -3.169 -1.602", "Si 0.391 -2.708 0.024", "N -0.544 -1.899 1.292", "N 2.140 -2.893 0.208", "N 0.781 -0.804 -0.707", "Si 1.631 -0.512 -2.202", "O 0.079 -4.305 0.758", "C -1.916 1.648 0.502", "N -1.667 2.884 -0.309", "C -1.302 4.014 0.605", "C -0.541 2.635 -1.268", "C -2.905 3.239 -1.075", "O 1.793 0.643 1.105", "O 0.864 -1.906 3.735", "O 3.191 -1.292 2.288", "H -1.179 -2.396 -1.909", "H -0.985 -4.131 -1.540", "H 0.286 -3.252 -2.416", "H -1.340 -2.440 1.628", "H -0.832 -0.933 1.166", "H 2.750 -2.400 -0.440", "H 2.456 -3.860 0.270", "H -0.149 -0.383 -0.803", "H 2.826 -1.388 -2.280", "H 2.104 0.898 -2.281", "H 0.783 -0.762 -3.396", "H 0.424 -4.377 1.660", "H -1.005 1.413 1.063", "H -2.163 0.827 -0.182", "H -2.750 1.842 1.186", "H -2.131 4.178 1.304", "H -1.129 4.911 -0.002", "H -0.391 3.739 1.150", "H 0.350 2.363 -0.693", "H -0.364 3.551 -1.842", "H -0.831 1.816 -1.936", "H -2.703 4.141 -1.665", "H -3.160 2.401 -1.733", "H -3.716 3.424 -0.359", "H 2.250 1.368 0.655", "H 1.308 -0.084 0.202", "H 1.767 -1.691 3.410", "H 0.340 -1.904 2.887", "H 2.875 -1.973 1.635", "H 2.766 -0.470 1.907"], "the products' complex": ["C -2.499 -0.292 1.361", "Si -0.755 -0.777 1.840", "N -0.664 -0.473 3.570", "N -0.514 -2.512 1.594", "N 0.068 2.845 1.042", "Si -0.981 3.514 -0.155", "O 0.379 0.025 1.054", "C -0.921 -0.073 -2.212", "N 0.445 -0.489 -2.670", "C 1.416 0.625 -2.411", "C 0.872 -1.713 -1.914", "C 0.412 -0.791 -4.137", "O 2.226 -3.013 2.005", "O 2.890 -0.447 1.058", "O -0.932 2.372 3.701", "H -2.701 -0.542 0.307", "H -2.664 0.790 1.490", "H -3.242 -0.825 1.979", "H -1.409 -0.878 4.139", "H 0.227 -0.705 4.014", "H -0.618 -2.824 0.626", "H -1.100 -3.118 2.171", "H 0.215 1.813 1.004", "H -2.260 2.763 -0.122", "H -1.236 4.943 0.163", "H -0.471 3.462 -1.557", "H 0.966 3.314 1.172", "H -0.870 0.138 -1.139", "H -1.619 -0.895 -2.408", "H -1.217 0.823 -2.770", "H 2.409 0.306 -2.747", "H 1.087 1.508 -2.970", "H 1.424 0.835 -1.336", "H 0.877 -1.470 -0.846", "H 1.874 -1.998 -2.254", "H 0.154 -2.515 -2.122", "H 1.418 -1.093 -4.454", "H 0.099 0.113 -4.672", "H -0.303 -1.604 -4.309", "H 1.242 -2.884 1.898", "H 2.591 -2.151 1.703", "H 1.881 -0.242 1.077", "H 3.278 0.117 1.742", "H -0.629 2.634 2.797", "H -0.844 1.383 3.700"], "saddle 3": ["C 3.017 -1.658 0.564", "Si 1.366 -0.815 0.143", "N 1.240 0.792 -0.601", "N 1.483 -1.535 -1.661", "N -0.085 -1.742 0.537", "Si -0.949 -2.949 -0.321", "O 1.334 0.071 1.752", "C -1.850 2.024 1.224", "N -2.947 1.315 0.488", "C -4.060 2.276 0.198", "C -3.466 0.190 1.331", "C -2.412 0.765 -0.801", "O 3.619 -0.762 -2.772", "O 3.573 1.675 1.738", "O 3.850 1.486 -1.236", "H 3.859 -0.985 0.334", "H 3.177 -2.587 -0.006", "H 3.084 -1.903 1.636", "H 0.819 0.844 -1.527", "H 0.827 1.514 -0.015", "H 0.711 -1.286 -2.285", "H 1.549 -2.555 -1.687", "H -0.483 -1.515 1.447", "H -0.111 -4.122 -0.697", "H -1.563 -2.466 -1.591", "H -2.053 -3.437 0.548", "H 1.492 -0.530 2.492", "H -1.476 2.837 0.591", "H -1.050 1.305 1.432", "H -2.261 2.424 2.158", "H -3.664 3.090 -0.420", "H -4.439 2.668 1.150", "H -4.852 1.740 -0.337", "H -2.639 -0.498 1.540", "H -4.259 -0.325 0.776", "H -3.860 0.608 2.265", "H -1.598 0.070 -0.567", "H -3.226 0.247 -1.321", "H -2.038 1.599 -1.406", "H 4.254 -1.483 -2.652", "H 2.591 -1.137 -2.235", "H 2.759 1.105 1.766", "H 3.870 1.610 0.812", "H 3.975 0.682 -1.806", "H 2.892 1.353 -0.977"], "intermediate 2": ["C 1.815 2.480 -2.265", "Si 0.441 1.885 -1.116", "N 0.631 2.071 0.621", "N 1.588 0.132 -0.879", "N -0.804 0.856 -1.805", "Si -2.421 1.346 -2.120", "O -0.586 3.322 -1.187", "C -1.395 -0.830 1.420", "N -1.740 -2.232 1.017", "C -3.057 -2.234 0.302", "C -1.830 -3.096 2.239", "C -0.678 -2.768 0.105", "O 3.305 2.942 1.188", "O 2.805 -0.874 2.283", "O 4.090 0.516 0.505", "H 1.585 3.445 -2.744", "H 2.760 2.599 -1.710", "H 2.001 1.744 -3.065", "H -0.540 3.793 -2.029", "H -0.032 2.701 1.067", "H 2.533 0.299 -0.477", "H 1.729 -0.333 -1.778", "H -0.615 -0.131 -1.962", "H -3.174 1.803 -0.920", "H -3.139 0.146 -2.640", "H -2.557 2.408 -3.153", "H 0.742 1.242 1.200", "H -2.178 -0.457 2.090", "H -0.427 -0.844 1.934", "H -1.334 -0.212 0.517", "H -3.822 -1.835 0.979", "H -2.969 -1.603 -0.589", "H -3.298 -3.265 0.017", "H -2.610 -2.691 2.894", "H -0.858 -3.081 2.747", "H -2.083 -4.116 1.927", "H -0.633 -2.134 -0.787", "H -0.942 -3.796 -0.169", "H 0.281 -2.746 0.636", "H 3.719 2.059 0.940", "H 2.349 2.773 0.993", "H 1.881 -0.629 2.132", "H 3.334 -0.342 1.586", "H 4.999 0.238 0.328", "H 1.134 -0.553 -0.271"], "saddle 4": ["C 1.242 3.484 -0.166", "Si 0.923 1.641 -0.382", "N 0.600 1.802 -2.326", "N 2.174 0.511 -0.755", "N 1.194 1.265 1.558", "Si 2.445 2.033 2.521", "O -0.703 1.212 -0.240", "C 0.364 -2.657 -0.300", "N -0.995 -2.760 0.325", "C -0.973 -2.111 1.675", "C -1.372 -4.203 0.469", "C -1.999 -2.065 -0.545", "O 0.161 -0.621 -3.488", "O -2.822 1.343 -1.919", "O -1.169 1.549 2.365", "H 0.687 3.876 0.702", "H 0.943 4.076 -1.044", "H 2.312 3.684 0.012", "H -1.054 1.293 0.691", "H 0.395 0.863 -2.805", "H 2.732 0.028 -0.060", "H 1.284 0.247 1.647", "H -2.031 1.318 -1.323", "H 2.696 1.222 3.740", "H 1.985 3.381 2.926", "H 3.722 2.162 1.775", "H 1.400 2.218 -2.811", "H 1.082 -3.180 0.343", "H 0.633 -1.598 -0.389", "H 0.327 -3.124 -1.291", "H -0.223 -2.618 2.294", "H -0.714 -1.055 1.548", "H -1.968 -2.206 2.124", "H -0.631 -4.694 1.112", "H -1.378 -4.663 -0.527", "H -2.368 -4.259 0.922", "H -1.709 -1.013 -0.633", "H -2.985 -2.154 -0.074", "H -2.000 -2.547 -1.529", "H -0.192 -0.540 -4.386", "H -0.195 2.418 -2.512", "H -2.951 2.282 -2.118", "H -1.359 2.485 2.524", "H 0.089 1.463 2.049", "H 2.402 0.211 -1.698"]}, "run_times": ["search by a learned potential (OrbMol-v2) plus a model of solvation (45 atoms): 1,123 s on 32 vCPUs (AMD EPYC).", "convergence of saddles, with the descents to their ends, by B3LYP-D4 in C-PCM water, in PySCF, 7 runs (45 atoms): 1,705 to 4,128 s each on 16 vCPUs (AMD EPYC, Intel Xeon).", "relaxation of the lowest candidates by B3LYP-D4 in C-PCM water, in PySCF, 4 runs (45 atoms): 938 to 1,893 s each on 16 vCPUs (AMD EPYC, Intel Xeon).", "vibrations by B3LYP-D4 in C-PCM water, in PySCF, 16 runs (45 atoms): 834 to 2,264 s each on 32 vCPUs (AMD EPYC, Intel Xeon).", "def2-TZVPD single points in PySCF, in four functionals in SMD water, and in ωB97M-V also in C-PCM and a vacuum, 11 runs (45 atoms): 1,649 to 2,558 s each on 8 vCPUs (AMD EPYC, Intel Xeon).", "search by a learned potential (OrbMol-v2) plus a model of solvation, 3 runs (13 to 28 atoms): 73 to 2,044 s each on 16 vCPUs (AMD EPYC, Intel Xeon).", "relaxation of the lowest candidates by B3LYP-D4 in C-PCM water, in PySCF, 4 runs (3 to 17 atoms): 17 to 327 s each on 4 vCPUs (AMD EPYC).", "vibrations by B3LYP-D4 in C-PCM water, in PySCF, 2 runs (17 to 28 atoms): 150 to 659 s each on 16 vCPUs (AMD EPYC).", "relaxation of the lowest candidates by B3LYP-D4 in C-PCM water, in PySCF (28 atoms): 419 s on 8 vCPUs (AMD EPYC).", "search by a learned potential (OrbMol-v2) plus a model of solvation, 2 runs (3 to 7 atoms): 10 to 22 s each on 4 vCPUs (AMD EPYC).", "vibrations by B3LYP-D4 in C-PCM water, in PySCF, 3 runs (3 to 13 atoms): 7 to 235 s each on 4 vCPUs (AMD EPYC).", "ωB97M-V/def2-QZVPPD single point in SMD water, in PySCF, 8 runs (45 atoms): 428 to 1,280 s each on 60 vCPUs (Intel Xeon).", "def2-TZVPD single points in PySCF, in four functionals in SMD water, and in ωB97M-V also in C-PCM and a vacuum, 5 runs (3 to 28 atoms): 18 to 758 s each on 4 vCPUs (AMD EPYC, Intel Xeon).", "ωB97M-V/def2-QZVPPD single point in SMD water, in PySCF (17 atoms): 155 s on 4 vCPUs (AMD EPYC).", "ωB97M-V/def2-QZVPPD single point in SMD water, in PySCF (28 atoms): 291 s on 16 vCPUs (AMD EPYC)."]}